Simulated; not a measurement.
{"formula": "CsPmSiO4", "space_group": "P2_1/m", "property": "refractive index and optical absorption", "method": {"name": "r²SCAN by independent particles, moved to HSE06's gap, without excitons, local fields, phonons or spin–orbit coupling", "program": "our DFT code", "known_error": "We have no test with 4f electrons held in the core, and in our tests on 54 other crystals with direct gaps over 1.2 eV, it missed the refractive index measured below the gap by 3% on average."}, "notes": ["The 4f electrons of Pm are held in the core, so every transition from or to them is missing, and the real crystal can absorb light below these onsets.", "The onsets share the error of HSE06's gap. In our tests on 19 crystals other than halides to which it gave over 6 eV, HSE06 missed the measured gap, mostly an edge of absorption, by 0.65 eV on average, and was usually too narrow.", "The remaining notes are on the crystal's structure and ground state.", "Pm is calculated as trivalent, with its 4f electrons held in the core, so their moment and levels are left out. Its PAW file is pslibrary's, regenerated with an added f projector that was set by agreement with VASP.", "The gap in r²SCAN is usually too narrow, but the 4f levels that are left out, above all Pr's and Tb's, can really lie inside a wide gap, and make the real one narrower still."], "values": {"refractive_index_at_long_wavelengths": 1.71, "electronic_permittivity": 2.92, "refractive_index_at_589_nm": 1.73, "refractive_index_at_589_nm_by_polarisation": {"perpendicular to the ab plane": 1.72, "along b": 1.72, "along a": 1.75}, "birefringence_at_long_wavelengths": 0.035, "birefringence_at_589_nm": 0.036, "abbe_number": 54, "onset_of_direct_absorption_at_1_per_μm_eV": 6.46, "onset_above_band_gap_eV": 0.22, "onset_of_direct_absorption_at_10_per_μm_eV": 7.23, "direct_absorption_at_589_nm_per_μm": 0, "efficiency_of_an_ideal_solar_cell_0.5_μm_thick_by_direct_absorption_percent": 0.0}, "structure": {"cell": {"a": 5.741, "b": 5.703, "c": 8.036, "beta": 107.68}, "sites": [["Cs", "2e", 0.2048, 0.25, 0.4321], ["Pm", "2e", 0.2731, 0.25, 0.9553], ["Si", "2e", 0.7307, 0.25, 0.8459], ["O", "2e", 0.9023, 0.25, 0.7189], ["O", "2e", 0.915, 0.25, 0.0466], ["O", "4f", 0.455, 0.5253, 0.1744]], "relaxed_in": "r²SCAN", "starting_structure": "a calculated one from the Alexandria database"}, "ground_state": {"method": "r²SCAN", "program": "our DFT code", "energy_above_hull_meV_per_atom": 16, "magnetic_order_without_4f_moments": "none"}, "notes_on_the_results": {"notes": ["Every transition is moved up by 0.89 eV, which makes the least direct gap 6.25 eV, as in HSE06. That is also its band gap, to within 0.02 eV.", "The transition across r²SCAN's least direct gap, at Γ, is weak: its Kane energy 2|p|²/m is 0.84 eV, as a mean over polarisations. The first transition at that point whose mean Kane energy is 1 eV or more lies 0.94 eV higher.", "Some polarisation reaches 1 per μm at 6.27 eV, and at 6.76 eV all of them do, a spread of 0.48 eV. The first polarisation lies along b and the last nearly perpendicular to the bc plane, 90° apart.", "Up to 13 eV, the mean ε₂, smoothed by 0.1 eV, has a peak of 3.7 at 10.5 eV."]}, "run_times": {"this_property": ["Our DFT code, HSE06 single point with band energies (14 atoms, 24 k-points, bands at 5 k-points): 65 s on 16 vCPUs (Intel Xeon).", "Our DFT code, r²SCAN single point with independent-particle optics (14 atoms, 72 k-points, 36-point k-mesh for the optics, 108 bands, k·p interpolation between the k-points): 72 s on 4 vCPUs (Intel Xeon).", "Our DFT code, r²SCAN single point with independent-particle optics (14 atoms, 72 k-points, 1 k-point for the optics, 41 empty bands): 30 s on 4 vCPUs (Intel Xeon).", "Together these used 24 vCPU-minutes."]}}